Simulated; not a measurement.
{"series": "On amorphous HfOF₂, one Hf atom takes one I after another", "what_changes": "their number", "about": "These values are gathered from the members' own records, and the series may have further members that aren't given here. A pair of members is compared in the methods that have both. The methods disagree on it if two put it in opposite orders, each by more than any stated margin, and it's otherwise too close to tell if one is within that margin. Signs are counted likewise. A percentage is null where the mean size is within the margin. Agreement between methods doesn't show that they're right.", "quantities": [{"quantity": "the energy to take up the last ligand from its acid, in eV", "methods_and_checks": ["A model of a step in thermal atomic layer etching. Materials and reagents are varied systematically, so this pair needn't be a known or workable etch. Each value is the energy of its equation's right side less the left, so a large positive one is a very unfavourable step. What isn't in square brackets is a gas. Each gas is the one written molecule, though some would condense or form dimers, as those of Al and Ga do strongly. Plane-wave PAW DFT, with no zero-point terms. Learned potentials proposed the structures, r²SCAN+rVV10 converged them, and any other method is a single point on those. RPBE has no dispersion term, so can put a state that dispersion binds, as it does a large adsorbed molecule, far too high. This sort missed our check against the temperatures at which chlorosilanes and TiCl₄ begin to etch fluoride powders, which tests only an order. Over 17 cases, the energy of an atom's whole removal from one flat face in r²SCAN+rVV10 put 28 of 38 like pairs (74%) in the measured order, where the mark was 75% and chance gives 50%. Those cases rest on seven slabs, and no other ligand or sort of surface was tested. With two or more ligands on the atom, one search alone can miss a far lower form. "], "members": [{"member": "1", "note": "[surface] + HI → [Hf with 1 I] + HF. It starts from a rebuilt surface, 0.24 eV below the prepared one in r²SCAN+rVV10, in which the Hf atom has moved 2.1 Å and has 6 F and 1 O as neighbours. Its own record lists a doubt.", "r²SCAN+rVV10": 0.4, "HSE06-D3(BJ)": 0.22, "rev-vdW-DF2": 0.43, "RPBE": 0.49, "ωB97M-V": 0.39}, {"member": "2", "note": "[Hf with 1 I] + HI → [Hf with 2 I] + HF. It starts from a rebuilt surface, 0.24 eV below the prepared one in r²SCAN+rVV10, in which the Hf atom has moved 2.1 Å and has 6 F and 1 O as neighbours. With 2 I, 1 of the surface's own F has gone to a new site, and that state's energy includes this, on which the methods can differ much. Its own record lists a doubt.", "r²SCAN+rVV10": 0.44, "HSE06-D3(BJ)": 0.07, "rev-vdW-DF2": 0.34, "ωB97M-V": 0.41}, {"member": "3", "note": "[Hf with 2 I] + HI → [Hf with 3 I] + HF. It starts from a rebuilt surface, 0.24 eV below the prepared one in r²SCAN+rVV10, in which the Hf atom has moved 2.1 Å and has 6 F and 1 O as neighbours. With 2 I, 1 of the surface's own F has gone to a new site, and that state's energy includes this, on which the methods can differ much. With 3 I, the Hf atom has moved 2.1 Å from its place in the rebuilt surface. By a learned potential, the surface with 3 I on its Hf atom and 3 F fewer is metastable by about 0.4 eV. Its own record lists a doubt.", "r²SCAN+rVV10": 0.67, "HSE06-D3(BJ)": 0.46, "rev-vdW-DF2": 0.66, "ωB97M-V": 0.64}, {"member": "4", "note": "[Hf with 3 I] + HI → [Hf with 4 I] + HF. It starts from a rebuilt surface, 0.24 eV below the prepared one in r²SCAN+rVV10, in which the Hf atom has moved 2.1 Å and has 6 F and 1 O as neighbours. With 3 I, the Hf atom has moved 2.1 Å from its place in the rebuilt surface. With 4 I, the Hf atom has moved 2.3 Å from its place in the rebuilt surface. By a learned potential, the surface with 4 I on its Hf atom and 4 F fewer is metastable by about 0.6 eV. Its own record lists a doubt.", "HSE06-D3(BJ)": 0.6, "rev-vdW-DF2": 0.89, "ωB97M-V": 0.92}]}, {"quantity": "the energy for the atom to leave with its ligands, in eV", "methods_and_checks": ["A model of a step in thermal atomic layer etching. Materials and reagents are varied systematically, so this pair needn't be a known or workable etch. Each value is the energy of its equation's right side less the left, so a large positive one is a very unfavourable step. What isn't in square brackets is a gas. Each gas is the one written molecule, though some would condense or form dimers, as those of Al and Ga do strongly. Plane-wave PAW DFT, with no zero-point terms. Learned potentials proposed the structures, r²SCAN+rVV10 converged them, and any other method is a single point on those. RPBE has no dispersion term, so can put a state that dispersion binds, as it does a large adsorbed molecule, far too high. This sort missed our check against the temperatures at which chlorosilanes and TiCl₄ begin to etch fluoride powders, which tests only an order. Over 17 cases, the energy of an atom's whole removal from one flat face in r²SCAN+rVV10 put 28 of 38 like pairs (74%) in the measured order, where the mark was 75% and chance gives 50%. Those cases rest on seven slabs, and no other ligand or sort of surface was tested. With two or more ligands on the atom, one search alone can miss a far lower form. "], "members": [{"member": "1", "note": "[Hf with 1 I] → [vacancy] + HfF₃I. It starts from a rebuilt surface, 0.24 eV below the prepared one in r²SCAN+rVV10, in which the Hf atom has moved 2.1 Å and has 6 F and 1 O as neighbours. Its own record lists a doubt.", "r²SCAN+rVV10": 3.1, "HSE06-D3(BJ)": 2.65, "rev-vdW-DF2": 2.18, "RPBE": 0.07, "ωB97M-V": 3.21}, {"member": "2", "note": "[Hf with 2 I] → [vacancy] + HfF₂I₂. It starts from a rebuilt surface, 0.24 eV below the prepared one in r²SCAN+rVV10, in which the Hf atom has moved 2.1 Å and has 6 F and 1 O as neighbours. With 2 I, 1 of the surface's own F has gone to a new site, and that state's energy includes this, on which the methods can differ much. Its own record lists a doubt.", "r²SCAN+rVV10": 2.98, "HSE06-D3(BJ)": 2.8, "rev-vdW-DF2": 2.2, "ωB97M-V": 3.15}, {"member": "3", "note": "[Hf with 3 I] → [vacancy] + HfFI₃. It starts from a rebuilt surface, 0.24 eV below the prepared one in r²SCAN+rVV10, in which the Hf atom has moved 2.1 Å and has 6 F and 1 O as neighbours. With 3 I, the Hf atom has moved 2.1 Å from its place in the rebuilt surface. By a learned potential, the surface with 3 I on its Hf atom and 3 F fewer is metastable by about 0.4 eV. Its own record lists a doubt.", "r²SCAN+rVV10": 2.65, "HSE06-D3(BJ)": 2.54, "rev-vdW-DF2": 1.9, "ωB97M-V": 2.86}, {"member": "4", "note": "[Hf with 4 I] → [vacancy] + HfI₄. It starts from a rebuilt surface, 0.24 eV below the prepared one in r²SCAN+rVV10, in which the Hf atom has moved 2.1 Å and has 6 F and 1 O as neighbours. With 4 I, the Hf atom has moved 2.3 Å from its place in the rebuilt surface. By a learned potential, the surface with 4 I on its Hf atom and 4 F fewer is metastable by about 0.6 eV. Its own record lists a doubt.", "r²SCAN+rVV10": 2.04, "HSE06-D3(BJ)": 2.12, "rev-vdW-DF2": 1.35, "RPBE": -0.92, "ωB97M-V": 2.29}]}, {"quantity": "the energy of the whole removal from this site, in eV", "methods_and_checks": ["A model of a step in thermal atomic layer etching. Materials and reagents are varied systematically, so this pair needn't be a known or workable etch. Each value is the energy of its equation's right side less the left, so a large positive one is a very unfavourable step. What isn't in square brackets is a gas. Each gas is the one written molecule, though some would condense or form dimers, as those of Al and Ga do strongly. Plane-wave PAW DFT, with no zero-point terms. Learned potentials proposed the structures, r²SCAN+rVV10 converged them, and any other method is a single point on those. RPBE has no dispersion term, so can put a state that dispersion binds, as it does a large adsorbed molecule, far too high. This sort missed our check against the temperatures at which chlorosilanes and TiCl₄ begin to etch fluoride powders, which tests only an order. Over 17 cases, the energy of an atom's whole removal from one flat face in r²SCAN+rVV10 put 28 of 38 like pairs (74%) in the measured order, where the mark was 75% and chance gives 50%. Those cases rest on seven slabs, and no other ligand or sort of surface was tested. With two or more ligands on the atom, one search alone can miss a far lower form. "], "members": [{"member": "1", "note": "[surface] + HI → [vacancy] + HfF₃I + HF. It starts from a rebuilt surface, 0.24 eV below the prepared one in r²SCAN+rVV10, in which the Hf atom has moved 2.1 Å and has 6 F and 1 O as neighbours. Its own record lists a doubt.", "r²SCAN+rVV10": 3.5, "HSE06-D3(BJ)": 2.87, "rev-vdW-DF2": 2.61, "ωB97M-V": 3.6}, {"member": "2", "note": "[surface] + 2 HI → [vacancy] + HfF₂I₂ + 2 HF. It starts from a rebuilt surface, 0.24 eV below the prepared one in r²SCAN+rVV10, in which the Hf atom has moved 2.1 Å and has 6 F and 1 O as neighbours. Its own record lists a doubt.", "r²SCAN+rVV10": 3.83, "HSE06-D3(BJ)": 3.09, "rev-vdW-DF2": 2.98, "ωB97M-V": 3.95}, {"member": "3", "note": "[surface] + 3 HI → [vacancy] + HfFI₃ + 3 HF. It starts from a rebuilt surface, 0.24 eV below the prepared one in r²SCAN+rVV10, in which the Hf atom has moved 2.1 Å and has 6 F and 1 O as neighbours. Its own record lists a doubt.", "r²SCAN+rVV10": 4.16, "HSE06-D3(BJ)": 3.29, "rev-vdW-DF2": 3.34, "ωB97M-V": 4.3}, {"member": "4", "note": "[surface] + 4 HI → [vacancy] + HfI₄ + 4 HF. It starts from a rebuilt surface, 0.24 eV below the prepared one in r²SCAN+rVV10, in which the Hf atom has moved 2.1 Å and has 6 F and 1 O as neighbours. Its own record lists a doubt.", "r²SCAN+rVV10": 4.5, "HSE06-D3(BJ)": 3.47, "rev-vdW-DF2": 3.68, "ωB97M-V": 4.65}]}, {"quantity": "the energy to take up the last ligand from another reagent, in eV", "methods_and_checks": ["A model of a step in thermal atomic layer etching. Materials and reagents are varied systematically, so this pair needn't be a known or workable etch. Each value is the energy of its equation's right side less the left, so a large positive one is a very unfavourable step. What isn't in square brackets is a gas. Each gas is the one written molecule, though some would condense or form dimers, as those of Al and Ga do strongly. Plane-wave PAW DFT, with no zero-point terms. Learned potentials proposed the structures, r²SCAN+rVV10 converged them, and any other method is a single point on those. RPBE has no dispersion term, so can put a state that dispersion binds, as it does a large adsorbed molecule, far too high. This sort missed our check against the temperatures at which chlorosilanes and TiCl₄ begin to etch fluoride powders, which tests only an order. Over 17 cases, the energy of an atom's whole removal from one flat face in r²SCAN+rVV10 put 28 of 38 like pairs (74%) in the measured order, where the mark was 75% and chance gives 50%. Those cases rest on seven slabs, and no other ligand or sort of surface was tested. With two or more ligands on the atom, one search alone can miss a far lower form. "], "members": [{"member": "1", "note": "[surface] + SiI₄ → [Hf with 1 I] + SiFI₃. It starts from a rebuilt surface, 0.24 eV below the prepared one in r²SCAN+rVV10, in which the Hf atom has moved 2.1 Å and has 6 F and 1 O as neighbours. Its own record lists a doubt.", "r²SCAN+rVV10": -0.17, "HSE06-D3(BJ)": -0.15, "rev-vdW-DF2": -0.07, "RPBE": 0.01}, {"member": "2", "note": "[Hf with 1 I] + SiI₄ → [Hf with 2 I] + SiFI₃. It starts from a rebuilt surface, 0.24 eV below the prepared one in r²SCAN+rVV10, in which the Hf atom has moved 2.1 Å and has 6 F and 1 O as neighbours. With 2 I, 1 of the surface's own F has gone to a new site, and that state's energy includes this, on which the methods can differ much. Its own record lists a doubt.", "rev-vdW-DF2": -0.16, "ωB97M-V": -0.17}, {"member": "3", "note": "[Hf with 2 I] + SiI₄ → [Hf with 3 I] + SiFI₃. It starts from a rebuilt surface, 0.24 eV below the prepared one in r²SCAN+rVV10, in which the Hf atom has moved 2.1 Å and has 6 F and 1 O as neighbours. With 2 I, 1 of the surface's own F has gone to a new site, and that state's energy includes this, on which the methods can differ much. With 3 I, the Hf atom has moved 2.1 Å from its place in the rebuilt surface. By a learned potential, the surface with 3 I on its Hf atom and 3 F fewer is metastable by about 0.4 eV. Its own record lists a doubt.", "r²SCAN+rVV10": 0.1, "HSE06-D3(BJ)": 0.09, "rev-vdW-DF2": 0.16, "ωB97M-V": 0.07}, {"member": "4", "note": "[Hf with 3 I] + SiI₄ → [Hf with 4 I] + SiFI₃. It starts from a rebuilt surface, 0.24 eV below the prepared one in r²SCAN+rVV10, in which the Hf atom has moved 2.1 Å and has 6 F and 1 O as neighbours. With 3 I, the Hf atom has moved 2.1 Å from its place in the rebuilt surface. With 4 I, the Hf atom has moved 2.3 Å from its place in the rebuilt surface. By a learned potential, the surface with 4 I on its Hf atom and 4 F fewer is metastable by about 0.6 eV. Its own record lists a doubt.", "r²SCAN+rVV10": 0.37, "rev-vdW-DF2": 0.39, "ωB97M-V": 0.35}]}, {"quantity": "the energy of the whole removal from this site by that reagent, in eV", "methods_and_checks": ["A model of a step in thermal atomic layer etching. Materials and reagents are varied systematically, so this pair needn't be a known or workable etch. Each value is the energy of its equation's right side less the left, so a large positive one is a very unfavourable step. What isn't in square brackets is a gas. Each gas is the one written molecule, though some would condense or form dimers, as those of Al and Ga do strongly. Plane-wave PAW DFT, with no zero-point terms. Learned potentials proposed the structures, r²SCAN+rVV10 converged them, and any other method is a single point on those. RPBE has no dispersion term, so can put a state that dispersion binds, as it does a large adsorbed molecule, far too high. This sort missed our check against the temperatures at which chlorosilanes and TiCl₄ begin to etch fluoride powders, which tests only an order. Over 17 cases, the energy of an atom's whole removal from one flat face in r²SCAN+rVV10 put 28 of 38 like pairs (74%) in the measured order, where the mark was 75% and chance gives 50%. Those cases rest on seven slabs, and no other ligand or sort of surface was tested. With two or more ligands on the atom, one search alone can miss a far lower form. "], "members": [{"member": "1", "note": "[surface] + SiI₄ → [vacancy] + HfF₃I + SiFI₃. It starts from a rebuilt surface, 0.24 eV below the prepared one in r²SCAN+rVV10, in which the Hf atom has moved 2.1 Å and has 6 F and 1 O as neighbours. Its own record lists a doubt.", "r²SCAN+rVV10": 2.93, "HSE06-D3(BJ)": 2.49, "rev-vdW-DF2": 2.11, "RPBE": 0.08, "ωB97M-V": 3.03}, {"member": "2", "note": "[surface] + 2 SiI₄ → [vacancy] + HfF₂I₂ + 2 SiFI₃. It starts from a rebuilt surface, 0.24 eV below the prepared one in r²SCAN+rVV10, in which the Hf atom has moved 2.1 Å and has 6 F and 1 O as neighbours. Its own record lists a doubt.", "r²SCAN+rVV10": 2.69, "HSE06-D3(BJ)": 2.34, "rev-vdW-DF2": 1.98, "RPBE": -0.03, "ωB97M-V": 2.8}, {"member": "3", "note": "[surface] + 3 SiI₄ → [vacancy] + HfFI₃ + 3 SiFI₃. It starts from a rebuilt surface, 0.24 eV below the prepared one in r²SCAN+rVV10, in which the Hf atom has moved 2.1 Å and has 6 F and 1 O as neighbours. Its own record lists a doubt.", "r²SCAN+rVV10": 2.45, "HSE06-D3(BJ)": 2.17, "rev-vdW-DF2": 1.83, "ωB97M-V": 2.57}, {"member": "4", "note": "[surface] + 4 SiI₄ → [vacancy] + HfI₄ + 4 SiFI₃. It starts from a rebuilt surface, 0.24 eV below the prepared one in r²SCAN+rVV10, in which the Hf atom has moved 2.1 Å and has 6 F and 1 O as neighbours. Its own record lists a doubt.", "r²SCAN+rVV10": 2.21, "HSE06-D3(BJ)": 1.97, "rev-vdW-DF2": 1.68, "ωB97M-V": 2.35}]}]}